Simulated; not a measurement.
{"formula": "SnGeS2", "space_group": "Pmm2", "property": "optical response and colour of a metal", "method": {"name": "r²SCAN", "program": "dft", "known_error": "In our tests on 21 metals, its reflectance near 633 nm missed the measured one by 4 percentage points in the median, but by 19 to 28 in copper, TiN and AuAl₂, and in an earlier test by 38 in VN."}, "notes": ["The spectrum is that of independent particles, without local fields or spin–orbit coupling. The free electrons' damping isn't calculated, but taken as 0.1 eV. The transitions between bands are smeared by 0.1 eV, and their lifetimes, which would smooth peaks and dips, are left out.", "A reflectance is a flat surface's at normal incidence, and the colour is that of its mirror reflection in daylight. They and ε are means over polarisations. The film is free-standing and has that mean ε, and the sunlight is AM1.5G. The sphere is far smaller than the wavelength, and a value for a range is a mean over photon energy."], "caution": "Some of these results are doubtful; see the notes after them.", "values": {"unscreened_plasma_energy_of_free_electrons_eV": null, "polarisation_of_plasmon_and_onset": "none, as they are those of the mean ε", "lowest_plasmon_eV": null, "interband_onset_eV": null, "reflectance_percent": {"450 nm": 52, "550 nm": 49, "633 nm": 47, "650 nm": 46}, "permittivity_at_633_nm": {"ε1": 19, "ε2": 17}, "interband_ε2": {"0.5 eV": 6.1, "0.75 eV": 5.0, "1 eV": 5.8, "1.25 eV": 9.9, "1.5 eV": 14, "2 eV": 18, "3 eV": 19, "5 eV": 9.2}, "colour_CIELAB": {"L*": 76, "a*": -2, "b*": -3, "C*": 3}, "sunlight_absorbed_by_an_opaque_piece_percent": 53, "daylight_through_a_10_nm_film_percent": 19, "width_of_hyperbolic_range_eV": 0.0, "absorption_of_a_small_sphere_in_water_um2_per_um3": {"400 to 700 nm": 8.1, "700 to 1350 nm": 2.1}, "mean_interband_ε2_from_800_to_2500_nm": 7.9}, "structure": {"cell": {"a": 3.832, "b": 5.663, "c": 4.286}, "sites": [["Sn", "1a", 0, 0, 0], ["Ge", "1d", 0.5, 0.5, 0.4846], ["S", "1b", 0, 0.5, 0.116], ["S", "1c", 0.5, 0, 0.5549]], "relaxed_in": "r²SCAN", "starting_structure": "a calculated one from the Alexandria database"}, "ground_state": {"method": "r²SCAN", "program": "dft", "energy_above_hull_meV_per_atom": 141, "magnetic_order": "none"}, "notes_on_the_results": {"notes": ["In this method it is a semimetal, whose few free carriers depend on how the Fermi level is smeared. Their plasma energy comes out about 0.8 eV (0.7 along a, 0.6 along b and 0.9 along c), which is too rough to count as a value, and the plasmon gets none either.", "Up to 8 eV, the mean ε₂ of the transitions between bands has a local peak of 25 at 2.5 eV. It is already over 1 at 0.3 eV, the lowest energy that is looked at, so no onset is given.", "At 633 nm, by axis, ε is 17 + 11i along a, 23 + 27i along b and 16 + 14i along c. Depending on the polarisation, it reflects 42% along a, 54% along b and 44% along c, a contrast of 12 points.", "The absorption of a small sphere of it in water has no strong, clear peak between 0.5 and 5 eV, but rises to 60 μm² per μm³ by 5 eV. The sphere's plasmon needs ε₁ near −3.5 and a small ε₂.", "From 2.53 eV to 3.87 eV, ε₁ is negative for one polarisation and positive for another, and that is the widest of several such stretches. But to count as hyperbolic it has to be larger in size than ε₂ in both, and no such range is 0.05 eV wide. Within that stretch it comes nearest at 3.11 eV, where ε is 6.5 + 18i along a, −6.9 + 19i along b and 3.8 + 17i along c.", "The remaining notes are on the crystal's structure and ground state.", "Started from a learned potential's guess instead, DFT relaxes the crystal into another form, with space group Pmm2 and 26.66 Å³ per atom, which is 23 meV per atom lower.", "Another structure of this formula, one from OQMD in space group Pmc2_1, lies 105 meV per atom below the crystal."]}, "run_times": {"this_property": ["r²SCAN single point with independent-particle optics (4 atoms, 648 k-points, 324-point k-mesh for the optics, 47 bands, k·p interpolation between the k-points): 41 s on 4 vCPUs (Intel Xeon)."]}}